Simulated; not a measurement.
{"formula": "Ba2Ag6Zn3", "space_group": "P-62m", "property": "optical response and colour of a metal", "method": {"name": "r²SCAN", "program": "dft", "known_error": "In our tests on 21 metals, its reflectance near 633 nm missed the measured one by 4 percentage points in the median, but by 19 to 28 in copper, TiN and AuAl₂, and in an earlier test by 38 in VN."}, "notes": ["The spectrum is that of independent particles, without local fields or spin–orbit coupling. The free electrons' damping isn't calculated, but taken as 0.1 eV. The transitions between bands are smeared by 0.1 eV, and their lifetimes, which would smooth peaks and dips, are left out.", "A reflectance is a flat surface's at normal incidence, and the colour is that of its mirror reflection in daylight. They and ε are means over polarisations. The film is free-standing and has that mean ε, and the sunlight is AM1.5G. The sphere is far smaller than the wavelength, and a value for a range is a mean over photon energy.", "r²SCAN puts the filled d bands of Ag too high, so any transitions from them begin too low, in a true metal by some tenths of an eV.", "The lowest plasmon is taken as the first energy at which ε₁ rises through zero with an ε₂ under 2, or under 5 if that zero is sharp. The strongest peak of energy loss can lie far higher."], "values": {"unscreened_plasma_energy_of_free_electrons_eV": 4.07, "polarisation_of_plasmon_and_onset": "none, as they are those of the mean ε", "lowest_plasmon_eV": 7.78, "interband_onset_eV": null, "reflectance_percent": {"450 nm": 67, "550 nm": 67, "633 nm": 70, "650 nm": 69}, "permittivity_at_633_nm": {"ε1": -15, "ε2": 20}, "interband_ε2": {"0.5 eV": 76, "0.75 eV": 38, "1 eV": 29, "1.25 eV": 26, "1.5 eV": 22, "2 eV": 17, "3 eV": 5.1, "5 eV": 3.9}, "plasmonic_quality_−ε1/ε2_at_633_nm": 0.74, "colour_CIELAB": {"L*": 86, "a*": 1, "b*": 1, "C*": 2}, "sunlight_absorbed_by_an_opaque_piece_percent": 33, "daylight_through_a_10_nm_film_percent": 29, "width_of_hyperbolic_range_eV": 0.0, "absorption_of_a_small_sphere_in_water_um2_per_um3": {"400 to 700 nm": 23, "700 to 1350 nm": 5.4}, "mean_interband_ε2_from_800_to_2500_nm": 34}, "structure": {"cell": {"a": 8.122, "c": 4.491}, "sites": [["Ba", "2c", "1/3", "2/3", 0], ["Ag", "3f", 0.1968, 0, 0], ["Ag", "3g", 0.7149, 0, 0.5], ["Zn", "3g", 0.3679, 0, 0.5]], "relaxed_in": "r²SCAN", "starting_structure": "a calculated one from the Alexandria database"}, "ground_state": {"method": "r²SCAN", "program": "dft", "energy_above_hull_meV_per_atom": 90, "magnetic_order": "none"}, "notes_on_the_results": {"notes": ["The mean ε₁ first rises through zero at 4.25 eV, but with an ε₂ of 3.0 that is too damped to count as a plasmon. With such a loss a zero counts only if its width is under a fifth of its energy, and this one's width is 1.28 eV. The lowest zero that is sharp, or has little loss, is the plasmon at 7.78 eV. By axis, the lowest plasmons are: 7.78 eV (a zero at 4.16 eV is too damped) across c and 7.78 eV along c.", "Up to 8 eV, the mean ε₂ of the transitions between bands has a local peak of 4.2 at 5.2 eV. It is already over 1 at 0.3 eV, the lowest energy that is looked at, so no onset is given. A clear window, in which it stays under 1 just above the plasmon, is looked for only where the plasmon lies under 5 eV.", "At 633 nm, depending on the polarisation, it reflects 69% across c and 72% along c, a contrast of 3 points.", "Between 0.5 and 5 eV, a small sphere of it in water absorbs with its most prominent peak at 3.84 eV, where its cross-section for each volume is 124 μm² per μm³ and ε is −2.3 + 2.6i. The sphere's plasmon needs ε₁ near −3.5 and a small ε₂.", "From 4.16 eV to 4.53 eV, ε₁ is negative for one polarisation and positive for another. But to count as hyperbolic it has to be larger in size than ε₂ in both, and no such range is 0.05 eV wide. Within that stretch it comes nearest at 4.30 eV, where ε is 0.77 + 3.1i across c and −0.84 + 3.4i along c."]}, "run_times": {"this_property": ["r²SCAN single point with independent-particle optics (11 atoms, 270 k-points, 168 bands, k·p interpolation between the k-points): 4.0 min on 4 vCPUs (Intel Xeon)."]}}